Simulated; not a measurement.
{"formula": "MnAm2SbO7", "space_group": "Imma", "property": "electric field gradients and quadrupole couplings", "method": {"name": "r²SCAN+U (U = 1.7 eV on Mn)", "program": "dft", "known_error": "In our tests on 74 crystals, none a known magnet or with a U, 83 quadrupole couplings lay typically 10% from the measured ones, but small ones can be far off, and in four salts with nearly degenerate d orbitals Fe's Mössbauer splittings were mostly 1.6 to 3 times too large."}, "notes": ["The gradients are for atoms at rest. Vzz is the tensor's principal value of largest size. A coupling is the size of eQVzz/h, for the isotope's tabulated quadrupole moment Q (Stone, IAEA, INDC(NDS)-0833, 2021). A site's number counts its element's sites in the structure's order.", "Spin–orbit coupling is left out, which can move the gradients at and beside Am and Sb. In our tests it moved some heavy elements' by next to nothing, and Bi's in Bi₂Se₃ by over half.", "The gradients are those of the magnetic state, whose order, uneven filling of the orbitals or slight distortion can give a site a gradient or an asymmetry that the structure's symmetry forbids. Where it makes a site's atoms differ, the largest is given. An NQR line leaves out the hyperfine field of that order, which would split it.", "The remaining notes are on the crystal's structure and ground state.", "Nearly all the compounds of Am from which the hull is built are copies of like elements' compounds, so a missing competing phase is likelier than usual.", "A partly filled 5f shell has several states in r²SCAN, and a calculation can end in one that is up to 0.1 eV per atom above the lowest, with another gap and another ranking of the magnetic orders. In our tests against measurement, r²SCAN bound trivalent americium too weakly, by about 0.8 eV for each Am atom, and tetravalent by 0.4. So it can make americium divalent where it really isn't.", "The ground state's moments on americium are the spins alone, without the orbital moments that spin–orbit coupling brings. In trivalent americium, the usual kind, the orbital moment cancels the spin, so americium may really have no moment.", "r²SCAN puts the filled 5f levels of americium too high and the empty ones too low, which can close a gap, and then makes its magnetic order unreliable.", "r²SCAN+U can choose the wrong magnetic order, or give one to a crystal that really has none."], "caution": "Some of these results are doubtful; see the notes after them.", "values": {"sites": {"Mn": {"Vzz_1e21_V_per_m2": 4.11, "asymmetry": 0.46, "isotope": "55Mn", "quadrupole_coupling_size_MHz": 32.8, "highest_NQR_line_MHz": 9.48}, "Am1": {"Vzz_1e21_V_per_m2": null}, "Am2": {"Vzz_1e21_V_per_m2": null}, "Sb": {"Vzz_1e21_V_per_m2": 14.1, "asymmetry": 0.38, "Vzz_axis": "along b", "isotope": "121Sb", "quadrupole_coupling_size_MHz": 185, "highest_NQR_line_MHz": 54.0}, "O1": {"Vzz_1e21_V_per_m2": 5.44, "asymmetry": 0.77, "isotope": "17O", "quadrupole_coupling_size_MHz": 3.37, "highest_NQR_line_MHz": 0.925}, "O2": {"Vzz_1e21_V_per_m2": -7.29, "asymmetry": 0.85, "isotope": "17O", "quadrupole_coupling_size_MHz": 4.51, "highest_NQR_line_MHz": 1.22}, "O3": {"Vzz_1e21_V_per_m2": -0.52, "asymmetry": 0.42, "isotope": "17O", "quadrupole_coupling_size_MHz": 0.321, "highest_NQR_line_MHz": 0.093}, "O4": {"Vzz_1e21_V_per_m2": 7.0, "asymmetry": 0.51, "isotope": "17O", "quadrupole_coupling_size_MHz": 4.33, "highest_NQR_line_MHz": 1.24}}}, "structure": {"cell": {"a": 7.216, "b": 7.517, "c": 10.443}, "sites": [["Mn", "4c", 0.25, 0.25, 0.25], ["Am", "4a", 0, 0, 0], ["Am", "4d", 0.25, 0.25, 0.75], ["Sb", "4b", 0, 0, 0.5], ["O", "4e", 0, 0.25, 0.1653], ["O", "4e", 0, 0.25, 0.5705], ["O", "4e", 0, 0.25, 0.8771], ["O", "16j", 0.203, 0.0319, 0.3751]], "relaxed_in": "r²SCAN+U (U = 1.7 eV on Mn)", "starting_structure": "a guess, made by putting other elements into another crystal's structure, with its cell estimated from like compounds, by learned potentials and a fit to DFT's volumes"}, "ground_state": {"method": "r²SCAN+U", "program": "dft", "energy_above_hull_meV_per_atom": 16, "magnetic_order": "ferromagnetic", "kind_of_order_is_decided_in_this_method": false}, "notes_on_the_results": {"notes": ["In 10²¹ V/m², Vzz comes out as −29.6 (asymmetry 0.23) at Am1 and −38.1 (asymmetry 0.55) at Am2. That isn't given as a value, since the f shell may be partly filled, and this calculation can't be relied on for which of its orbitals are filled.", "By Löwdin's projections, Sb's p orbital along the axis of Vzz holds 0.57 electrons, and the two across it 0.58 each on average. These counts move charge from anions to cations, so they compare only between sites with like neighbours, and to about 0.03 electron. In our tests an imbalance of under 0.2 electron followed the gradient poorly.", "At Mn, O1, O2, O3 and O4, a coarser mesh of k-points may change the gradient by up to a quarter, or by 0.04 × 10²¹ V/m² where it is small.", "Where the asymmetry is near 1, Vzz's sign and axis say little.", "The remaining notes are on the crystal's structure and ground state.", "The electrons with a U may settle in several states, and this is the lowest that a search found in this cell.", "The crystal comes out as a metal with its U, which suits insulators: a U favours moments, and an order of charges or orbitals that would open a gap can be missed."]}, "run_times": {"this_property": ["r²SCAN+U single point with electric field gradients, 2 runs (22 atoms, spin-polarised): 2.3 min (7×7×7 k-mesh) and 2.8 min (9×9×9 k-mesh) on 16 vCPUs (Intel Xeon).", "r²SCAN+U single point (22 atoms, 384 k-points, spin-polarised): 2.0 min on 16 vCPUs (Intel Xeon).", "Together these used 1.9 vCPU-hours."]}}